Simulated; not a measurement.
{"formula": "AgCoCl4", "space_group": "P2/c", "property": "refractive index and optical absorption", "method": {"name": "r²SCAN+U+rVV10 by independent particles, moved to HSE06's gap, without excitons, local fields, phonons or spin–orbit coupling", "program": "dft", "known_error": "We have no test on magnets, and in our tests on 54 other crystals with direct gaps over 1.2 eV, it missed the refractive index measured below the gap by 3% on average."}, "notes": ["HSE06 can hold up moments and open a false gap in a compound that is really a metal, as many with one d electron or a mixed valence are.", "The onsets share the error of HSE06's gap. In our tests on 44 magnetic insulators of 3d metals, HSE06 missed the measured gap, mostly an edge of absorption, by 0.7 eV on average, and was usually too wide.", "The remaining notes are on the crystal's structure and ground state.", "r²SCAN+U+rVV10 can choose the wrong magnetic order, or give one to a crystal that really has none.", "With a U, an order of the d orbitals can distort a crystal far more than it really does."], "caution": "Some of these results are doubtful; see the notes after them.", "values": {"refractive_index_at_long_wavelengths": 2.34, "electronic_permittivity": 5.46, "refractive_index_at_589_nm": 2.09, "refractive_index_at_589_nm_by_polarisation": {"along b": 1.86, "at 46° from c": 1.93, "at 28° from a": 2.44}, "birefringence_at_long_wavelengths": 0.321, "birefringence_at_589_nm": 0.581, "abbe_number": null, "onset_of_direct_absorption_at_1_per_μm_eV": 1.38, "onset_above_band_gap_eV": 0.09, "onset_of_direct_absorption_at_10_per_μm_eV": 1.57, "direct_absorption_at_589_nm_per_μm": 7.4, "efficiency_of_an_ideal_solar_cell_0.5_μm_thick_by_direct_absorption_percent": 30.4}, "structure": {"cell": {"a": 6.033, "b": 3.672, "c": 12.725, "beta": 108.53}, "sites": [["Ag", "2a", 0, 0, 0], ["Co", "2e", 0, 0.4333, 0.25], ["Cl", "4g", 0.2296, 0.069, 0.8674], ["Cl", "4g", 0.252, 0.4142, 0.1367]], "relaxed_in": "r²SCAN+U+rVV10 (U = 2.3 eV on Co)", "starting_structure": "a calculated one from the Alexandria database"}, "ground_state": {"method": "r²SCAN+U+rVV10", "program": "dft", "energy_above_hull_meV_per_atom": 16, "magnetic_order": "antiferromagnetic"}, "notes_on_the_results": {"notes": ["Every transition is moved up by 0.90 eV, which makes the least direct gap 1.33 eV, as in HSE06. The band gap in HSE06 is 1.29 eV, and without phonons nothing is absorbed between the two.", "The transition across r²SCAN+U+rVV10's least direct gap is forbidden or nearly so: its Kane energy 2|p|²/m is under 0.01 eV. No transition at that point up to 3.0 eV higher has a mean Kane energy of 1 eV.", "Some polarisation reaches 1 per μm at 1.35 eV, and at 1.45 eV all of them do, a spread of 0.11 eV. The first polarisation lies along b and the last along c, 90° apart.", "Up to 8 eV, the mean ε₂, smoothed by 0.1 eV, has peaks of 6.4 at 1.7 eV and 1.3 at 5.9 eV.", "Light of 589 nm lies above the direct gap, so the index there is the real part of a complex one, which we haven't tested and which can change fast with the wavelength. The mean index rises by 0.0066 from 656 to 486 nm, for an Abbe number of 169.9, which doesn't count, since the crystal absorbs at or near those wavelengths.", "Sunlight (AM1.5G) offers 36.1 mA/cm² above the band gap of 1.29 eV, of which a film 500 nm thick on a mirror, with no reflection at its front, absorbs 33.4. With only the radiative loss of a perfect absorber with that gap, a film's efficiency would be 30.4%. That is as uncertain as the absorption near the edge.", "The shift exceeds the gap that it corrects, so the strength of the absorption near the edge is uncertain. Where that absorption is strong, the index is uncertain too, even at long wavelengths. In a magnet one shift for all transitions is crude, and those within an ion's own shell, which colour many such crystals, are missing. Local fields would lower the index and the absorption most for light polarised perpendicular to its layers. In our tests on four layered semiconductors, that index less the one within the layers was 0.2 to 0.6 too high, so a large birefringence may be half the real one, and a small one many times too small or of the wrong sign.", "The remaining notes are on the crystal's structure and ground state.", "The crystal's relaxation began in space group P-42c with 12 atoms in the primitive cell, and didn't keep that symmetry.", "The crystal has moments on Ag, which has no U, and in our tests on such compounds the gap in r²SCAN+U+rVV10 was typically a third of HSE06's."]}, "run_times": {"this_property": ["HSE06 single point with band energies (24 atoms, 18 k-points, bands at 8 k-points, spin-polarised): 65 s on 16 vCPUs (AMD EPYC).", "r²SCAN+U+rVV10 single point with independent-particle optics (24 atoms, 72 k-points, 248 bands, k·p interpolation between the k-points, spin-polarised): 68 s on 16 vCPUs (AMD EPYC).", "r²SCAN+U+rVV10 single point with independent-particle optics (24 atoms, 72 k-points, 1 k-point for the optics, 50 empty bands, spin-polarised): 1.8 min on 16 vCPUs (Intel Xeon).", "Together these used 64 vCPU-minutes."]}}